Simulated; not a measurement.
{"step": "RhCp(CO)2* → Rh(CO)2* + (Cp)*", "covered_by": "(Cp)*, 3 in the cell, or 1.9 a nm²", "abbreviations": {"Cp": "cyclopentadienyl, C5H5"}, "face": "Rh(111)", "about": "Part of a network of reactions for the thermal atomic layer deposition of Rh on itself. The slab was cut from the crystal at rev-vdW-DF2's lattice (a = 3.811 Å), and is 6.6 Å thick, with its lowest 50% of atoms held. In rev-vdW-DF2's tests of this slab with Cl, CO and an adatom, a finer k-mesh than the energies' moved an energy of adsorption by up to 0.01 eV (0.6%), a wider cell (where the site was the same) by 0.04 eV (2.1%), and more held layers by 0.06 eV (3.0%), where the percentages are of those energies' mean size. The clean slab has no moment in rev-vdW-DF2, but r²SCAN+rVV10 has a magnetic state that is 3 meV an atom lower, which isn't used.", "method": "Plane-wave PAW DFT in our DFT code. rev-vdW-DF2 made the structures and vibrations, from starts that learned potentials proposed, and r²SCAN+rVV10, optB88-vdW and RPBE are single points on those structures. optB88-vdW is close kin to rev-vdW-DF2, so their agreement shows little. RPBE has no dispersion, so it binds large fragments too weakly, to the slab and to each other. A star marks what is adsorbed. Energies are electronic, with no zero-point energy unless they say so. PET-MAD ran with D3 dispersion. The slab is Rh100, with its lowest 50 atoms held, in a cell of 1.57 nm² by 25 Å, with a dipole correction. Its k-mesh is 2×2 shifted for structures and 3×3 for energies, which are extrapolated from a Gaussian smearing of 0.2 eV. Each energy had a search for lower electronic states. rev-vdW-DF2's also tested for a magnet, and the other methods have spin only where it found one. In a bond or a structure the slab's atoms are marked (s) and the layer's (l), and z is from the slab's highest atom under the layer alone. Atoms count as bonded within 1.22 times the sum of their covalent radii plus 0.1 Å, and hollows of different stacking aren't told apart. Wavenumbers are with the slab held still, so by the reduced mass the stretch of a bond to one of its atoms is too low, by up to about half where that atom is much the lighter. The layer is held still too, so the stretch of a heavy atom's bond to one of its light atoms can be several times too low. The layer's copies are spectators, and whatever the equation names is added to them. Every structure has that same count, which stay whole on the slab but are arranged anew, and its energy is taken against the layer alone, as its own search arranged it, which needn't be the lowest way. What is added can squeeze the spectators into the rest of a small cell, which can cost more than on a wide face at this coverage. Only a metal atom that is added, bare or in a complex, may bond to spectators, and not if one of its ligands is their like. Any other bond to one counts as another species, and so as another step. Whether such a layer would form, or last at a process's temperature, isn't tested here. Each reactant and product is at its lowest found, in a cell of its own with the whole layer. But RhCp(CO)2* was sought by landing the free molecule, so a lower form may lie behind a barrier. A path may pass through such a form, and the values still count from the given one.", "the_layer_alone_in_rev-vdW-DF2": {"copies_by_their_bonds": {"C to 1 Rh (×5)": 3}}, "search": "The learned potential PET-MAD began 32 scans, tried tops in 48 further arrangements of the spectators, and refined the lowest. DFT tried 1 of its lowest paths, and a lower one may exist. Moves between sites, of the spectators too, are taken to be faster than the step.", "known_errors": ["Against 15 barriers of small molecules on Ru, Rh, Ir and NiAl, derived from measurements (three are those of functionals that match molecular beams, one of them RPBE), the mean absolute error was 0.41 eV (46% of the mean size) in rev-vdW-DF2, 0.50 (55%) in r²SCAN+rVV10, 0.35 (39%) in optB88-vdW and 0.16 (18%) in RPBE. On average rev-vdW-DF2 put the 7 from the gas 0.56 eV (77%) too low, the 5 splittings on the surface 0.29 eV (31%) too low and the 3 recombinations 0.28 eV (22%) too high. In rev-vdW-DF2, 29 differences between them of over 0.2 eV (0.87 on average) were 58% off, and 86% had the right sign. So rev-vdW-DF2 missed our pass mark (0.2 eV and 25%, with differences under 50% off and 85% right in sign). RPBE met it. Trends between faces are barely tested. No measured case had a halogen, a precursor or a large ligand, or was on Mo or a silicide.", "In all 26 whole reactions that were checked against tabulated enthalpies (of metal halides, carbonyls and RuO₄), all four methods put the way from the gaseous precursor to the film too far uphill, by a mean 1.6 to 1.9 eV a molecule (47% to 57% of the mean size). Their spread doesn't show this error, and how it's shared among the steps is unknown.", "That check is of clean faces. Among spectators only two values were checked, water's binding among O on Ru and CO's barrier to burning among O on Rh (with 0.44 of a layer, against the measured 0.5), and the mean absolute error was 0.18 eV (20% of the mean size) in rev-vdW-DF2, 0.33 (37%) in r²SCAN+rVV10, 0.18 (21%) in optB88-vdW and 0.27 (30%) in RPBE. These are too few for a pass.", "A lower arrangement may exist. A fragment that is no step's reactant has seldom had such a start.", "Of 161 random states and tops on covered faces, a search twice as long from another seed found one lower by over 0.1 eV for 29 (18%), by 1.12 eV at most, and only a higher one for 25. It found one for 1 of the 2 that had none.", "In 14 random cases with no spin in the narrower cells, VASP's r²SCAN+rVV10 gave the saddles' heights over their two ends within 0.008 eV of this program's on average (1.0% of their mean size), and 0.04 eV at worst."], "outcome": "The top is a saddle that was converged on DFT's forces, with a negative curvature along its mode. DFT relaxations from its two sides gave the structures before and after it. Those could stop at 0.05 eV/Å, so either may be a shelf and no true minimum. It's the highest point of a path of several stages, not all of which DFT followed.", "top_above_the_reactants_eV": {"covered": {"rev-vdW-DF2": 0.9, "r²SCAN+rVV10": 0.83, "optB88-vdW": 1.05, "RPBE": 1.87, "range": "1.04 eV, 89% of their mean size (0.22 eV without RPBE)"}, "clean": {"rev-vdW-DF2": 0.44, "r²SCAN+rVV10": 0.42, "optB88-vdW": 0.44, "RPBE": 0.63}}, "top_above_the_free_molecule_eV": {"covered": {"rev-vdW-DF2": -2.26, "r²SCAN+rVV10": -2.83, "optB88-vdW": -2.18, "RPBE": 0.93, "range": "3.76 eV, 183% of their mean size (0.65 eV without RPBE)", "signs": "differ, but only by RPBE's"}, "clean": {"rev-vdW-DF2": -2.74, "r²SCAN+rVV10": -3.22, "optB88-vdW": -2.74, "RPBE": -0.79}}, "rise_of_the_top_from_the_clean_face_eV": {"rev-vdW-DF2": 0.48, "r²SCAN+rVV10": 0.39, "optB88-vdW": 0.56, "RPBE": 1.72, "range": "1.33 eV, 169% of their mean size (0.17 eV without RPBE)", "signs": "agree"}, "entrance": "PET-MAD pressed the molecule through the layer onto the slab and lifted it off in several ways, and DFT relaxed only the highest point of the lowest one or two, with the height of its centre held and springs that keep its bonds from stretching far, which can raise it. A point whose layer then moved by over 0.8 Å is passed over, so the easiest way in may be lower. It lay 3.6 Å from the slab, and at -0.29 eV against the free molecule in rev-vdW-DF2. So no clear barrier over the gas was seen, but the potential may hide one further in.", "rates": {"about": "By transition-state theory, at kT/h over the highest in free energy of the top and the two sides, with no tunnelling, diffusion or count of equivalent paths. Where two fragments meet, a constant is per site, and is to be multiplied by both coverages. The adsorbate's atoms vibrate harmonically on a rigid slab, with imaginary modes and those under 50 cm⁻¹ raised to that, which understates the entropy of what is loosely bound. They leave out the layer's own vibrations and the entropy of its arrangements. The products apart have no energy here, so no rise to them is counted.", "°C": [200, 300, 400], "forward": {"rev-vdW-DF2_zero_point_change_to_the_top_eV": -0.09, "rev-vdW-DF2_prefactor_over_the_top_at_300_°C_per_s": "5.7e+11", "log10_rate_constant_per_s": {"rev-vdW-DF2": [3.1, 4.6, 5.7], "r²SCAN+rVV10": [3.9, 5.3, 6.3], "optB88-vdW": [1.6, 3.4, 4.6], "RPBE": [-7.1, -3.8, -1.5], "range": [11.0, 9.1, 7.8], "range_without_RPBE": [2.3, 1.9, 1.7]}}, "from_the_gas": {"about": "Of an ideal gas that is trapped at every collision, and then either leaves or takes this step, on 15 sites a nm². It assumes a free way to where the path begins, which may be a ready hole in the layer, so the real chance may be orders of magnitude lower.", "collisions_per_site_and_s_at_10_Pa": [5400.0, 4900.0, 4500.0], "log10_chance_per_collision_if_the_way_in_is_free": {"rev-vdW-DF2": [0.0, 0.0, 0.0], "r²SCAN+rVV10": [0.0, 0.0, 0.0], "optB88-vdW": [0.0, 0.0, 0.0], "RPBE": [-15.9, -14.2, -13.0], "range": [15.9, 14.2, 13.0], "range_without_RPBE": [0.0, 0.0, 0.0]}}}, "in_rev-vdW-DF2": {"apart": {"RhCp(CO)2*": "Rh to 3 Rh; C to 1 Rh (×2)"}, "along_the_path": {"before": {"eV_against_the_top_on_the_structures_mesh": -0.22, "parting_Rh1–C10_Å": 2.12, "bonded": "Rh to 3 Rh; C to 1 Rh (×5); C to 2 Rh"}, "top": {"eV_against_the_top_on_the_structures_mesh": 0.0, "parting_Rh1–C10_Å": 2.6, "bonded": "Rh to 3 Rh; C to 1 Rh (×6)"}, "after": {"eV_against_the_top_on_the_structures_mesh": -0.2, "parting_Rh1–C10_Å": 2.96, "bonded": "Rh to 3 Rh; C to 1 Rh (×7)"}}, "at_the_top": {"bonds_to_the_slab_Å": {"Rh1–Rh(s)": [2.49, 2.68, 2.78], "C2–Rh(s)": [2.16], "C4–Rh(s)": [2.15], "C6–Rh(s)": [2.21], "C8–Rh(s)": [2.24], "C12–Rh(s)": [1.96], "C14–Rh(s)": [1.97]}, "own_bonds_Å": {"C2–C4": 1.49, "C4–C6": 1.46, "C6–C8": 1.44, "C2–C10": 1.44, "C8–C10": 1.43, "Rh1–C12": 1.99, "C12–O13": 1.19, "Rh1–C14": 1.99, "C14–O15": 1.2}, "bader_charge_e": -0.74, "bader_charges_e": {"Rh1": 0.21, "C2": -0.08, "C4": -0.09, "C6": -0.09, "C8": -0.07, "C10": -0.1, "C12": 0.78, "O13": -1.12, "C14": 0.76, "O15": -1.12}, "work_function_eV": {"the_layer_alone": 4.02, "with_it": 4.15}, "wavenumbers_cm-1": "77i 52 90 99 114 132 166 175 189 203 208 301 335 353 369 374 397 421 489 519 539 653 719 741 760 778 832 873 916 962 995 1027 1053 1213 1248 1293 1330 1345 1688 1724 2800 3027 3061 3079 3178", "to_the_nearest_spectators_Å": ["H9–H(l) 1.72", "H5–H(l) 1.86", "H5–H(l) 1.95"], "structure_Å": "Rh1 0.00 0.00 1.96; C2 -2.72 2.64 2.02; H3 -2.26 3.53 2.45; C4 -4.20 2.50 1.88; H5 -4.84 3.22 2.40; C6 -4.48 1.07 1.97; H7 -5.47 0.69 2.24; C8 -3.25 0.37 2.21; H9 -3.18 -0.62 2.64; C10 -2.20 1.34 2.34; H11 -1.31 1.23 3.01; C12 1.99 -0.01 1.87; O13 2.76 -0.24 2.75; C14 -0.38 -1.95 1.87; O15 -0.78 -2.65 2.75; Rh(s) -1.04 0.42 -0.26; Rh(s) 0.27 -1.97 0.01; Rh(s) 1.76 0.40 -0.02; Rh(s) -2.31 2.74 -0.10; Rh(s) -5.00 2.74 -0.11; Rh(s) -3.71 0.36 0.02; H(l) -3.20 -2.29 2.25; H(l) -6.69 3.39 2.49; H(l) -3.76 4.83 2.55"}}, "notes": ["On the clean face, the reactants are still whole on both sides of the saddle, so it only changes how they're bound. ", "The two faces' tops are bound in unlike ways, so their difference includes a change of path."], "doubts": ["Some of these results are doubtful; see the notes after them."], "notes_on_the_results": {"doubts": ["On PET-MAD 7 of 64 starts of RhCp(CO)2* on the clean face broke up, so it may split as it lands. Its state is only the lowest that stayed whole."]}, "run_times": ["a search for a fragment's layers with the learned potential PET-MAD (160 atoms): 1,438 s on 16 vCPUs (AMD EPYC).", "anneals by molecular dynamics, and relaxations with a learned potential, and not DFT (130 atoms): 100 s on one shared H100.", "relaxations with a learned potential, and not DFT (130 atoms): 1 s on one shared H100.", "rev-vdW-DF2 relaxation of a slab in our DFT code, 4 runs (130 atoms): 118 to 147 s each on 16 vCPUs (AMD EPYC).", "rev-vdW-DF2 single point on a slab in our DFT code, with a search for lower electronic states, 3 runs (130 to 145 atoms): 117 to 1,275 s each on 16 vCPUs (AMD EPYC).", "a search for a fragment's poses with the learned potential PET-MAD (115 atoms): 945 s on 16 vCPUs (AMD EPYC).", "a search for a step's saddles with the learned potential PET-MAD, 2 runs (115 to 145 atoms): 3,536 to 5,170 s each on 16 vCPUs (AMD EPYC).", "a search for a fragment's poses among spectators with the learned potential PET-MAD (145 atoms): 1,419 s on 16 vCPUs (AMD EPYC).", "rev-vdW-DF2 search for a saddle and its ends in our DFT code, with the learned potential PET-MAD choosing the steps (145 atoms): 2,288 s on 16 vCPUs (Intel Xeon).", "r²SCAN+rVV10 single point on a slab in our DFT code, with a search for lower electronic states, 2 runs (130 to 145 atoms): 287 to 789 s each on 16 vCPUs (AMD EPYC, Intel Xeon).", "optB88-vdW single point on a slab in our DFT code, with a search for lower electronic states, 2 runs (130 to 145 atoms): 89 to 336 s each on 16 vCPUs (AMD EPYC, Intel Xeon).", "RPBE single point on a slab in our DFT code, with a search for lower electronic states, 2 runs (130 to 145 atoms): 79 to 103 s each on 16 vCPUs (AMD EPYC).", "rev-vdW-DF2 force constants of an adsorbate by finite differences in our DFT code, 3 runs (145 atoms): 1,255 to 4,140 s each on 16 vCPUs (AMD EPYC, Intel Xeon)."]}